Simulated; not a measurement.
{"formula": "Cu2Mn3Cr(PO4)6", "space_group": "P1", "property": "Bader charges", "method": {"name": "r²SCAN+U (U = 3 eV on Cu, 1.7 eV on Mn and 1 eV on Cr), with Bader's analysis of the density", "program": "our DFT code", "known_error": "In our tests on over 100 crystals, our DFT code's and VASP's mean charges of an element differed by 0.01 e in the median, and by about 0.3 e at most, in perchlorates, where our DFT code's match a calculation with all the electrons."}, "notes": ["Sites are numbered by element in the order of the structure's list, and are given only where an element's atoms differ by 0.05 e or more.", "A Bader charge is not an oxidation state: in a salt it's usually smaller, and in an alloy it also counts how the atoms share the space.", "Our own script averages the atoms' charges, and gives any maximum of the density on a bond between two like atoms of a non-metal or metalloid to those atoms.", "The remaining notes are on the crystal's structure and ground state.", "In our tests on ten oxides and oxychlorides of divalent Cu, the gap in r²SCAN with a U missed measured ones by 0.4 eV on average, and was from 1.0 too narrow to 0.4 too wide.", "r²SCAN+U can choose the wrong magnetic order, or give one to a crystal that really has none.", "Where Cu is beyond divalent, the gap and the moments can be false: r²SCAN with a U gave both to LaCuO₃, whose films are paramagnetic metals (Wang et al., arXiv:2504.07369, 2025).", "With a U, an order of the d orbitals can distort a crystal far more than it really does."], "caution": "The crystal's structure or ground state is in some doubt; see the notes after the results.", "values": {"mean_charges_e": {"Cu": 1.39, "Mn": 2.09, "Cr": 2.02, "P": 3.9, "O": -1.44}, "charges_of_unlike_sites_e": {"Mn1": 2.14, "Mn2": 2.0, "Mn3": 2.14, "O1": -1.38, "O2": -1.39, "O3": -1.47, "O4": -1.42, "O5": -1.38, "O6": -1.48, "O7": -1.47, "O8": -1.43, "O9": -1.46, "O10": -1.44, "O11": -1.49, "O12": -1.51, "O13": -1.48, "O14": -1.44, "O15": -1.42, "O16": -1.49, "O17": -1.46, "O18": -1.37, "O19": -1.42, "O20": -1.49, "O21": -1.37, "O22": -1.4, "O23": -1.42, "O24": -1.42}, "mean_basin_volumes_Å3": {"Cu": 10.4, "Mn": 6.9, "Cr": 7.5, "P": 2.8, "O": 14.5}}, "structure": {"cell": {"a": 8.168, "b": 8.366, "c": 8.428, "alpha": 118.68, "beta": 91.1, "gamma": 118.82}, "sites": [["Cu", "1a", 0, 0, 0], ["Cu", "1a", 0.4989, 0.9954, 0.4906], ["Mn", "1a", 0.1369, 0.7115, 0.8514], ["Mn", "1a", 0.362, 0.2875, 0.6452], ["Mn", "1a", 0.8589, 0.2828, 0.1402], ["Cr", "1a", 0.6389, 0.7162, 0.3537], ["P", "1a", 0.0443, 0.7797, 0.2425], ["P", "1a", 0.2501, 0.5083, 0.4632], ["P", "1a", 0.4502, 0.212, 0.9634], ["P", "1a", 0.5505, 0.7917, 0.0357], ["P", "1a", 0.7468, 0.4865, 0.5305], ["P", "1a", 0.954, 0.2114, 0.7467], ["O", "1a", 0.0494, 0.8076, 0.0703], ["O", "1a", 0.0852, 0.3259, 0.2644], ["O", "1a", 0.1131, 0.1795, 0.6841], ["O", "1a", 0.186, 0.6312, 0.6206], ["O", "1a", 0.2452, 0.0223, 0.9431], ["O", "1a", 0.2491, 0.9491, 0.3952], ["O", "1a", 0.3117, 0.3834, 0.5019], ["O", "1a", 0.3828, 0.8108, 0.986], ["O", "1a", 0.4099, 0.6861, 0.4411], ["O", "1a", 0.4338, 0.1755, 0.765], ["O", "1a", 0.4796, 0.423, 0.1188], ["O", "1a", 0.5347, 0.5876, 0.8878], ["O", "1a", 0.5616, 0.8295, 0.2331], ["O", "1a", 0.5884, 0.3083, 0.5548], ["O", "1a", 0.6137, 0.1824, 0.0012], ["O", "1a", 0.682, 0.6091, 0.4947], ["O", "1a", 0.7513, 0.0335, 0.5857], ["O", "1a", 0.7554, 0.9822, 0.0571], ["O", "1a", 0.8079, 0.3617, 0.3705], ["O", "1a", 0.8897, 0.8164, 0.3111], ["O", "1a", 0.9144, 0.6704, 0.7278], ["O", "1a", 0.9432, 0.1821, 0.9171], ["O", "1a", 0.9938, 0.4335, 0.8062], ["O", "1a", 0.9981, 0.5536, 0.1768]], "relaxed_in": "r²SCAN+U (U = 3 eV on Cu, 1.7 eV on Mn and 1 eV on Cr)", "starting_structure": "a calculated one from the Alexandria database"}, "ground_state": {"method": "r²SCAN+U", "program": "our DFT code", "energy_above_hull_meV_per_atom": 47, "magnetic_order": "ferrimagnetic"}, "notes_on_the_results": {"notes": ["The remaining notes are on the crystal's structure and ground state.", "The crystal's relaxation began in space group R3 with 36 atoms in the primitive cell, and didn't keep that symmetry."]}, "run_times": {"this_property": ["Our DFT code, r²SCAN+U single point with Bader charges (36 atoms, 144 k-points, spin-polarised): 5.6 min on 16 vCPUs (AMD EPYC)."]}}